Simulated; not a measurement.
{"material": "amorphous SiO₂/largely crystalline HfO₂ with an oxide layer of 75% Zr and 25% Pb", "family": "dipole layers between amorphous silica and largely crystalline hafnia", "design": {"dopant": "Zr", "codopant": "Pb", "share": 25}, "added_cations_1e14_per_cm2": {"Pb": 1.81, "Zr": 5.44}, "method": "Learned potentials made this structure. NEP89 quenched the two films, and PET-MAD relaxed them, and then, with every mass set to 25 u, melted the middle of the stack at 5000 K, held it at 3200 K for 4.5 ps, cooled it to 1400 K in 9 ps and then to 100 K, and relaxed it. r²SCAN at 500 eV (PAW, Γ point, dipole correction) then relaxed it for up to 12 steps, towards 0.12 eV/Å. Atoms tagged 0 stayed where the potentials put them, and those tagged 2 moved as one body. The undoped stacks' and crystalline oxides' values were calculated beforehand in the DFT code, with the same PAW files. A threshold shift is the vacuum step of a blank, which is the same stack with a layer of HfO₂, less this stack's.", "check_against_measurements": "This method missed its check: for six elements, differences between mean shifts were 0.32 V off, where 0.25 was allowed and predicting no change gives 0.44. That supports a large change's direction, and not its size. The other quantities are unchecked. No measured shift was compared for Pb. No measured shift was compared for Zr.", "limits": "There is no silicon channel, gate metal or fixed charge, and the layer was put at the interface by hand. The potentials have no explicit long-range electrostatics. PET-MAD's energies favour large dipoles more than r²SCAN's do, so it probably exaggerates differences between layers. The slab's free faces can set its gap. The melt's height is fixed by an assumed volume for each oxide, which the added thickness mostly repeats.", "note": "This is one small glass. Its step scatters from glass to glass by 0.6 to 1.2 V, depending on the layer, so only the mean of many is a prediction. A state's shares are as the DFT code divides it among the atoms, and another division would give other shares.", "zero_of_the_shifts": "The blank only adds HfO₂ to HfO₂, which should shift nothing, yet its vacuum step lies 0.26 ± 0.05 V from that of the stack with no layer, for an unknown cause. So the zero of these shifts is unsure by about that much, and those from the blank were mostly more negative than the measured ones. This layer's mean shift is negative from the blank and positive from the stack with no layer, so the calculation doesn't show which way it moves a threshold.", "threshold_shift_of_all_cells_V": {"mean": -0.246, "standard_error": 0.059, "cells": 128, "mean_from_the_stack_with_no_layer": 0.019}, "r2SCAN": {"vacuum_step_hafnia_less_silica_eV": -0.587, "slab_gap_eV": 3.827, "highest_filled_state_shares": {"Si": 0.0, "O": 0.95, "Hf": 0.03, "Zr": 0.01, "Pb": 0.01}, "lowest_empty_state_shares": {"Si": 0.01, "O": 0.38, "Hf": 0.02, "Zr": 0.06, "Pb": 0.53}, "threshold_shift_V": -0.653, "largest_force_left_eV_per_angstrom": 0.103, "dopants": {"Pb": {"effective_coordination_number": 2.33, "oxygen_bond_angstrom": 2.202, "share_of_its_oxygens_on_Si": 0.6, "share_of_its_oxygens_on_Hf": 0.2}, "Zr": {"effective_coordination_number": 5.9, "oxygen_bond_angstrom": 2.107, "share_of_its_oxygens_on_Si": 0.14, "share_of_its_oxygens_on_Hf": 0.82}}, "Si_O_Si_bridges": 44, "oxygens_on_one_Si": 8, "O_O_bonds": 0}, "structure_from_the_learned_potentials": {"cell_angstrom": [10.5, 10.5, 29.0], "elements": "Si Si O O O O Si Si O Si Si Si O O Si O O O O O Si Si Si O Si Si O O Si Si O Si O O O O O Si Si O O O O O O O O O O O Si O Si O O O Si O O O Si O O O O O O O O Si Si O O O O O Hf Hf Hf O O O Hf O O O O O Hf O Hf O Hf O O O O Hf O O Hf O Hf Hf Hf O O Hf Hf O Hf O O O O O Hf O O O O O Hf Hf Hf O Hf O Hf O O O O O O Hf O O O O O Hf O Hf Zr O O Zr Pb O Zr O Zr O O O Zr O O O Zr O O O O Pb", "tags": "1110111010001000001010101001111100010000111001100100101001011110011001011121111112121222212121211222122211121122221211122121211222111122222211211111111111111111111111", "positions_angstrom": [[1.466, 0.406, 11.962], [8.032, 1.106, 9.079], [2.065, 5.795, 9.542], [2.651, 1.291, 7.14], [2.06, 9.767, 12.941], [4.882, 6.542, 11.332], [4.299, 7.894, 11.977], [8.625, 1.405, 6.03], [6.052, 4.351, 10.671], [2.862, 2.906, 7.07], [1.826, 6.92, 8.423], [10.411, 3.842, 5.981], [5.435, 4.783, 13.221], [6.499, 3.457, 7.304], [7.624, 4.631, 7.348], [4.256, 3.054, 6.149], [7.015, 5.874, 6.524], [8.949, 10.359, 5.608], [5.586, 8.853, 12.154], [7.37, 8.236, 5.482], [8.885, 0.514, 11.836], [3.783, 0.12, 7.177], [2.574, 4.298, 9.93], [3.461, 9.398, 6.146], [7.131, 8.411, 11.811], [7.291, 8.768, 8.688], [8.755, 1.414, 7.674], [8.166, 4.214, 13.976], [8.798, 3.357, 12.731], [7.468, 3.943, 10.122], [8.264, 1.811, 12.618], [1.949, 4.136, 15.344], [2.096, 7.242, 5.277], [6.136, 8.044, 7.798], [7.091, 1.838, 5.544], [2.178, 4.14, 13.674], [9.135, 4.276, 6.893], [0.604, 6.722, 5.764], [6.324, 7.329, 6.335], [3.176, 3.6, 8.529], [2.044, 1.83, 12.41], [10.396, 0.241, 12.271], [7.286, 2.413, 9.634], [7.843, 4.937, 8.912], [9.776, 2.42, 5.399], [7.37, 8.119, 10.195], [1.543, 8.393, 9.059], [1.421, 3.504, 6.564], [3.222, 7.095, 7.6], [8.529, 4.096, 11.32], [3.409, 7.758, 6.122], [8.639, 8.682, 7.729], [5.003, 4.977, 11.675], [4.869, 7.239, 5.613], [3.34, 8.529, 10.852], [10.0, 7.893, 5.499], [8.78, 8.806, 6.081], [1.856, 0.119, 10.413], [7.026, 10.352, 8.936], [8.407, 2.432, 16.384], [1.414, 3.313, 12.459], [3.764, 2.464, 19.92], [1.34, 3.74, 10.857], [5.224, 0.85, 6.953], [3.758, 9.966, 8.638], [10.38, 3.315, 12.92], [3.651, 4.279, 11.14], [0.204, 5.249, 5.144], [0.657, 6.54, 7.382], [2.655, 9.408, 9.697], [5.748, 2.313, 6.432], [9.078, 0.731, 10.241], [0.404, 3.845, 15.621], [6.278, 2.447, 20.166], [8.002, 2.492, 23.851], [8.875, 4.405, 17.988], [7.474, 5.988, 18.343], [4.944, 4.189, 19.748], [4.923, 7.65, 19.699], [0.938, 9.842, 16.854], [1.035, 4.319, 18.296], [2.752, 5.997, 23.844], [10.16, 7.735, 19.714], [10.443, 2.495, 23.794], [3.231, 0.727, 18.146], [8.004, 5.991, 23.846], [2.745, 9.496, 23.848], [10.397, 7.748, 21.837], [9.148, 7.744, 23.423], [8.856, 7.782, 18.018], [6.561, 9.492, 22.323], [1.055, 2.474, 20.21], [9.149, 0.741, 23.426], [1.04, 6.047, 20.199], [7.674, 4.238, 22.034], [6.327, 7.754, 18.212], [8.998, 9.417, 20.012], [3.895, 0.743, 23.424], [5.147, 0.742, 21.839], [7.676, 0.74, 22.038], [2.355, 5.871, 18.568], [5.148, 7.741, 21.837], [3.895, 7.745, 23.421], [3.898, 4.244, 23.425], [10.208, 0.796, 19.709], [6.303, 9.473, 20.183], [3.564, 7.435, 17.964], [1.312, 5.997, 22.318], [9.075, 4.458, 15.915], [6.302, 5.974, 20.116], [6.562, 5.991, 22.322], [7.675, 7.743, 22.036], [5.147, 4.242, 21.84], [10.399, 0.743, 21.838], [1.052, 9.573, 19.893], [10.444, 5.996, 23.791], [10.231, 8.075, 16.357], [3.377, 9.179, 16.261], [6.231, 0.713, 18.167], [2.425, 7.747, 22.029], [2.426, 0.746, 22.032], [3.807, 9.357, 19.759], [6.56, 2.489, 22.324], [6.74, 5.959, 14.237], [1.309, 9.496, 22.318], [9.737, 6.362, 15.552], [7.546, 9.453, 18.585], [10.439, 9.496, 23.793], [1.312, 2.495, 22.32], [2.75, 2.496, 23.849], [7.321, 5.6, 16.175], [5.32, 7.005, 15.066], [8.98, 6.033, 19.859], [1.363, 8.141, 14.947], [5.186, 9.492, 23.791], [9.148, 4.24, 23.421], [5.192, 2.492, 23.797], [5.194, 5.996, 23.797], [7.997, 9.492, 23.856], [2.426, 4.245, 22.034], [3.756, 5.982, 20.061], [10.135, 4.289, 19.714], [10.398, 4.241, 21.835], [2.457, 9.291, 18.16], [4.822, 0.717, 19.67], [8.986, 2.565, 19.857], [2.75, 2.946, 16.133], [7.568, 2.466, 18.394], [4.845, 2.317, 15.499], [0.602, 1.058, 14.866], [3.471, 7.339, 15.493], [2.471, 5.593, 15.957], [9.849, 0.885, 16.346], [0.524, 1.562, 17.962], [8.732, 0.61, 18.256], [8.024, 9.71, 12.187], [2.156, 10.335, 14.979], [3.809, 0.782, 14.602], [3.393, 7.501, 13.286], [7.477, 7.168, 12.803], [2.302, 2.584, 18.395], [8.966, 9.581, 15.996], [3.576, 4.275, 18.234], [0.972, 7.527, 18.055], [6.342, 4.181, 18.264], [1.131, 7.665, 12.841]]}, "structure_after_r2SCAN": {"cell_angstrom": [10.5, 10.5, 29.0], "elements": "Si Si O O O O Si Si O Si Si Si O O Si O O O O O Si Si Si O Si Si O O Si Si O Si O O O O O Si Si O O O O O O O O O O O Si O Si O O O Si O O O Si O O O O O O O O Si Si O O O O O Hf Hf Hf O O O Hf O O O O O Hf O Hf O Hf O O O O Hf O O Hf O Hf Hf Hf O O Hf Hf O Hf O O O O O Hf O O O O O Hf Hf Hf O Hf O Hf O O O O O O Hf O O O O O Hf O Hf Zr O O Zr Pb O Zr O Zr O O O Zr O O O Zr O O O O Pb", "tags": "1110111010001000001010101001111100010000111001100100101001011110011001011121111112121222212121211222122211121122221211122121211222111122222211211111111111111111111111", "positions_angstrom": [[1.601, 0.351, 11.928], [8.06, 1.082, 9.081], [2.102, 5.801, 9.541], [2.651, 1.291, 7.14], [2.201, 9.656, 12.821], [5.169, 6.539, 11.178], [4.522, 7.864, 11.837], [8.625, 1.405, 6.03], [6.465, 4.273, 11.072], [2.862, 2.906, 7.07], [1.826, 6.92, 8.423], [10.411, 3.842, 5.981], [5.477, 4.928, 13.3], [6.499, 3.457, 7.304], [7.624, 4.631, 7.348], [4.256, 3.054, 6.149], [7.015, 5.874, 6.524], [8.949, 10.359, 5.608], [5.763, 8.871, 12.042], [7.37, 8.236, 5.482], [9.033, 0.506, 11.783], [3.783, 0.12, 7.177], [2.71, 4.341, 9.924], [3.461, 9.398, 6.146], [7.308, 8.416, 11.756], [7.291, 8.768, 8.688], [8.755, 1.414, 7.674], [8.41, 4.246, 13.749], [9.07, 3.331, 12.574], [7.674, 3.901, 10.132], [8.426, 1.828, 12.522], [2.387, 4.083, 15.224], [2.096, 7.242, 5.277], [6.136, 8.044, 7.798], [7.091, 1.838, 5.544], [2.504, 4.092, 13.549], [9.135, 4.276, 6.893], [0.604, 6.722, 5.764], [6.324, 7.329, 6.335], [3.176, 3.6, 8.529], [2.281, 1.753, 12.313], [10.536, 0.291, 12.248], [7.336, 2.405, 9.624], [7.843, 4.937, 8.912], [9.776, 2.42, 5.399], [7.51, 8.105, 10.15], [1.544, 8.377, 9.07], [1.421, 3.504, 6.564], [3.222, 7.095, 7.6], [8.985, 3.959, 11.08], [3.409, 7.758, 6.122], [8.639, 8.682, 7.729], [5.209, 5.011, 11.701], [4.869, 7.239, 5.613], [3.478, 8.447, 10.756], [10.0, 7.893, 5.499], [8.78, 8.806, 6.081], [1.907, 0.073, 10.369], [7.026, 10.352, 8.936], [8.862, 2.397, 16.113], [1.654, 3.229, 12.444], [4.259, 2.402, 19.693], [1.555, 3.734, 10.887], [5.224, 0.85, 6.953], [3.758, 9.966, 8.638], [10.624, 3.229, 12.945], [3.928, 4.341, 10.983], [0.204, 5.249, 5.144], [0.657, 6.54, 7.382], [2.697, 9.356, 9.687], [5.748, 2.313, 6.432], [9.164, 0.684, 10.178], [0.843, 3.843, 15.533], [6.776, 2.37, 19.894], [8.51, 2.426, 23.584], [9.387, 4.389, 17.707], [7.966, 5.933, 18.121], [5.441, 4.122, 19.488], [5.41, 7.591, 19.447], [1.359, 9.79, 16.651], [1.545, 4.242, 18.073], [3.26, 5.931, 23.577], [10.652, 7.664, 19.466], [10.951, 2.429, 23.527], [3.722, 0.668, 17.916], [8.512, 5.925, 23.579], [3.253, 9.43, 23.581], [10.905, 7.682, 21.57], [9.656, 7.678, 23.156], [9.33, 7.706, 17.766], [7.069, 9.426, 22.056], [1.548, 2.398, 19.957], [9.657, 0.675, 23.159], [1.538, 5.986, 19.937], [8.182, 4.172, 21.767], [6.809, 7.694, 17.972], [9.484, 9.349, 19.732], [4.403, 0.677, 23.157], [5.656, 0.676, 21.572], [8.185, 0.674, 21.77], [2.848, 5.798, 18.309], [5.656, 7.675, 21.57], [4.404, 7.679, 23.154], [4.406, 4.178, 23.158], [10.692, 0.739, 19.454], [6.794, 9.428, 19.913], [4.035, 7.384, 17.694], [1.82, 5.931, 22.05], [9.495, 4.426, 15.645], [6.793, 5.908, 19.864], [7.07, 5.925, 22.055], [8.184, 7.677, 21.768], [5.656, 4.176, 21.574], [10.907, 0.677, 21.571], [1.542, 9.515, 19.654], [10.952, 5.93, 23.524], [10.656, 8.013, 16.136], [3.843, 9.195, 16.064], [6.71, 0.656, 17.89], [2.934, 7.681, 21.762], [2.935, 0.68, 21.765], [4.293, 9.287, 19.508], [7.069, 2.423, 22.057], [7.033, 5.971, 14.14], [1.817, 9.43, 22.051], [10.173, 6.349, 15.178], [8.026, 9.394, 18.315], [10.948, 9.43, 23.526], [1.82, 2.429, 22.053], [3.258, 2.43, 23.582], [7.773, 5.604, 15.993], [5.788, 7.181, 14.992], [9.474, 5.97, 19.628], [1.846, 8.054, 14.854], [5.694, 9.426, 23.524], [9.657, 4.174, 23.154], [5.7, 2.426, 23.53], [5.702, 5.93, 23.53], [8.505, 9.426, 23.589], [2.934, 4.179, 21.767], [4.254, 5.924, 19.793], [10.629, 4.23, 19.456], [10.906, 4.175, 21.568], [2.92, 9.252, 17.947], [5.319, 0.656, 19.414], [9.476, 2.519, 19.578], [3.207, 2.859, 15.924], [8.048, 2.401, 18.13], [5.281, 2.208, 15.205], [1.108, 1.069, 14.694], [3.915, 7.319, 15.392], [2.948, 5.517, 15.824], [10.314, 0.838, 16.122], [1.007, 1.51, 17.725], [9.211, 0.556, 18.002], [8.184, 9.71, 12.164], [2.588, 10.272, 14.782], [4.212, 0.717, 14.278], [3.719, 7.435, 13.18], [7.709, 7.153, 12.68], [2.8, 2.515, 18.176], [9.436, 9.537, 15.718], [4.082, 4.201, 17.987], [1.442, 7.458, 17.809], [6.844, 4.114, 18.011], [1.418, 7.407, 12.829]]}, "run_times": ["melt and quench of 2 cells with the learned potential PET-MAD, 64 runs (166 atoms): 2,293 to 5,320 s each on 4 vCPUs (AMD EPYC, Intel Xeon).", "r²SCAN relaxation, 128 runs (166 atoms): 128 to 1,080 s each on 16 vCPUs (AMD EPYC, Intel Xeon).", "HSE06 single point, 4 runs (166 atoms): 468 to 737 s each on 16 vCPUs (AMD EPYC, Intel Xeon)."]}